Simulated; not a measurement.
{"formula": "Gd2Mo3O12", "space_group": "Pba2", "property": "relaxed structure and formation energy", "method": {"name": "r²SCAN", "program": "dft", "known_error": "On oxides and halides in our tests, it missed measured formation enthalpies by 0.07 eV per atom and volumes by 1% on average. Its competing phases and elements may have used any of our builds. Put on one zero, their energies agreed within 0.13 meV per atom in nine of ten, but about one magnetic run in fifty ended in another state."}, "notes": ["The hull is built from a list of measured and predicted phases of these elements, in the same method. Most of those were relaxed by a learned potential and then loosely by DFT, which in a few left the potential's cell as it was.", "In our tests the cohesive energies of 22 transition metals missed by 0.4 eV per atom on average, and a compound carries its elements' errors in proportion.", "A label such as Gd1 counts that element's sites, in the structure's order.", "The formation energy is relative to ferromagnetic hcp Gd, bcc Mo and O₂ molecules.", "A real form can lie above another if it is made at high pressure or temperature. DFT can also misrank two forms, as r²SCAN puts rutile above anatase, and hcp Co above bcc.", "In a wide-gap oxide of Ti, V, Nb, Ta, Mo or W, the gap in r²SCAN is typically 0 to 15% below the measured edge of absorption, by our tests.", "r²SCAN can choose the wrong magnetic order, or give one to a crystal that really has none."], "caution": "Some of these results are doubtful; see the notes after them.", "values": {"formation_energy_eV_per_atom": -2.692, "energy_above_hull_meV_per_atom": 9, "cohesive_energy_eV_per_atom": 6.16, "band_gap_eV": 4.03, "gap_is_direct": false, "least_direct_gap_eV": 4.04, "density_g_per_cm3": 4.53, "volume_Å3_per_atom": 17.12, "magnetic_order": "antiferromagnetic", "kind_of_order_is_decided_in_this_method": false, "net_moment_μB_per_formula_unit": 0.0, "dimensions_of_bonding": 3, "is_polar": true, "nearest_neighbours_Å": {"Mo–O": 1.75, "Gd–O": 2.26}, "neighbours": {"Gd1 and Gd2": "7 O at 2.26 to 2.46 Å", "Mo1, Mo2 and Mo3": "4 O at 1.75 to 1.80 Å [MoO₄ tetrahedron, angles 107 to 113°]", "O1 and O6": "1 Mo at 1.80 Å and 2 Gd at 2.40 to 2.46 Å", "O2, O3, O4, O5, O7, O8, O9, O10, O11 and O12": "1 Mo at 1.75 to 1.76 Å and 1 Gd at 2.26 to 2.38 Å"}, "shortest_distances_of_other_pairs_Å": {"Gd–Mo": 3.65, "Gd–Gd": 3.93}, "lowest_mixture_of_other_formulas": [{"formula": "Gd2Mo4O15", "space_group": "P-1", "share_of_atoms": 0.824, "formation_energy_eV_per_atom": -2.581, "structure_is_from": "the Materials Project"}, {"formula": "Gd2MoO6", "space_group": "C2/c", "share_of_atoms": 0.176, "formation_energy_eV_per_atom": -3.147, "structure_is_from": "the Materials Project"}], "energy_above_that_mixture_meV_per_atom": -11}, "measured": ["Measured at an unlisted temperature: a = 10.419 Å, b = 10.386 Å and c = 10.700 Å (Keve et al., Journal of Chemical Physics 54, 3185, 1971; COD 1531648). The relaxed volume is 0.5% larger. In the measured cell, the relaxed fractional coordinates put every atom within 0.29 Å of its measured place.", "Measured on Gd2(MoO4)3 (phase not stated): density 4.58 g/cm³ (single crystal).", "Measured: volume 17.03 Å³/atom (diffraction)."], "structure": {"cell": {"a": 10.405, "b": 10.445, "c": 10.711}, "sites": [["Gd", "4c", 0.0075, 0.1886, 0], ["Gd", "4c", 0.1888, 0.5048, 0.4744], ["Mo", "4c", 0.0031, 0.7931, 0.38], ["Mo", "4c", 0.2056, 0.5122, 0.0936], ["Mo", "4c", 0.242, 0.7573, 0.7367], ["O", "4c", 0.0066, 0.3718, 0.4279], ["O", "4c", 0.0223, 0.1958, 0.2184], ["O", "4c", 0.1142, 0.3877, 0.0283], ["O", "4c", 0.1162, 0.1172, 0.4564], ["O", "4c", 0.1233, 0.829, 0.8305], ["O", "4c", 0.1288, 0.9942, 0.0483], ["O", "4c", 0.1451, 0.182, 0.8351], ["O", "4c", 0.1697, 0.6441, 0.6373], ["O", "4c", 0.1567, 0.6643, 0.0421], ["O", "4c", 0.1585, 0.8458, 0.4175], ["O", "4c", 0.1833, 0.3748, 0.6435], ["O", "4c", 0.1925, 0.5107, 0.2566]], "relaxed_in": "r²SCAN", "before_relaxation": {"source": "a calculated one from the Open Quantum Materials Database", "space_group": "Pba2", "cell": {"a": 10.212, "b": 10.284, "c": 10.586}, "sites": [["Gd", "4c", 0.0114, 0.187, 0], ["Gd", "4c", 0.1877, 0.5079, 0.4753], ["Mo", "4c", 0.0041, 0.7957, 0.3814], ["Mo", "4c", 0.202, 0.5156, 0.0918], ["Mo", "4c", 0.2401, 0.7601, 0.7366], ["O", "4c", 0.0085, 0.373, 0.4273], ["O", "4c", 0.0334, 0.1914, 0.2185], ["O", "4c", 0.1047, 0.3933, 0.0188], ["O", "4c", 0.1098, 0.1091, 0.4688], ["O", "4c", 0.1219, 0.8407, 0.8315], ["O", "4c", 0.1278, 0.9909, 0.0509], ["O", "4c", 0.1489, 0.1719, 0.834], ["O", "4c", 0.1563, 0.6505, 0.6352], ["O", "4c", 0.1638, 0.6765, 0.0431], ["O", "4c", 0.1692, 0.8406, 0.4106], ["O", "4c", 0.1749, 0.3776, 0.6443], ["O", "4c", 0.1848, 0.5121, 0.2575]]}}, "notes_on_the_results": {"notes": ["DFT reaches this structure both by itself and after a learned potential has taken the relaxation's first steps. No distortion of lower symmetry was looked for, except any that an order of spins or orbitals brings, so the crystal may be unstable against one.", "The lowest orders that were compared lie within 1 meV per magnetic atom of each other, so in this method the crystal would order only below about 10 K, if at all, unless other pairs of spins couple more strongly.", "Through its 7 O, each Gd shares an edge with 1 Gd, and corners with 7 Mo. Through their 4 O, Mo1 and Mo2 each share corners with 5 Gd. Through its 4 O, Mo3 shares corners with 4 Gd.", "The crystal lies 9 meV per atom above another structure of this formula, a measured one (COD 4002087) in space group C2/c. That structure has a formation energy of −2.701 eV per atom and 13.8 Å³ per atom, and is listed with 34 atoms in its primitive cell. On its own mesh of k-points, that structure's gap is 3.6 eV in r²SCAN (a full calculation may find another magnetic order, and a gap that differs by about 1 eV).", "The relaxed crystal is itself among the listed phases, one from the Materials Project, and the Materials Project or the COD lists a sample in its space group.", "The magnetic order is undecided, since the lowest states are too close to rank with confidence.", "The band gap is indirect, from the zone-boundary point k = (0, 0.5, 0) to Γ. The least direct gap lies at Γ. Here k is in the reciprocal axes of the conventional cell."]}, "run_times": {"relaxation_and_ground_state": ["The learned potential PET-OMat, first guess at the structure, which DFT may not use (68 atoms): 13 s on 4 vCPUs (Intel Xeon).", "r²SCAN single point, 61 runs (spin-polarised): from 28 s (68 atoms, 16 k-points, light settings) to 4.6 min (68 atoms, 36 k-points) on 16 vCPUs, summing to 87 min.", "r²SCAN relaxation, 2 runs (68 atoms, spin-polarised): 50 s (8 k-points, 6 steps) and 3.1 min (3×3×3 k-mesh, 8 steps) on 16 vCPUs (AMD EPYC).", "r²SCAN single point with band energies, 2 runs (68 atoms, 36 k-points, spin-polarised): 3.3 min (bands at 45 k-points) and 6.5 min (bands at 77 k-points) on 16 vCPUs (AMD EPYC).", "Together these used 27 vCPU-hours."]}}